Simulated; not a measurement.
{"formula": "PdSe2", "space_group": "R-3m", "property": "electric field gradients and quadrupole couplings", "method": {"name": "r²SCAN+rVV10", "program": "dft", "known_error": "In our tests on 74 crystals, 83 quadrupole couplings of various elements lay typically 10% from the measured ones, and within 25% four times in five, though small ones can be far off."}, "notes": ["The gradients are for atoms at rest. Vzz is the tensor's principal value of largest size."], "caution": "Some of these results are doubtful; see the notes after them.", "values": {"sites": {"Pd": {"Vzz_1e21_V_per_m2": null}, "Se": {"Vzz_1e21_V_per_m2": -0.13, "asymmetry": 0.04, "Vzz_axis": "along c"}}}, "structure": {"cell": {"a": 3.679, "c": 16.852}, "sites": [["Pd", "3a", 0, 0, 0], ["Se", "6c", 0, 0, 0.2544]], "relaxed_in": "r²SCAN+rVV10", "starting_structure": "a calculated one from the Open Quantum Materials Database"}, "ground_state": {"method": "r²SCAN+rVV10", "program": "dft", "energy_above_hull_meV_per_atom": 38, "magnetic_order": "none"}, "notes_on_the_results": {"notes": ["In 10²¹ V/m², Vzz comes out as +2.36 (asymmetry 0.00) at Pd. That isn't given as a value, since it's what is left of large parts that cancel, on which our codes have disagreed.", "At Se, a coarser mesh of k-points changes the gradient by 8%.", "By Löwdin's projections, Se's p orbital along the axis of Vzz holds 1.45 electrons, and the two across it 1.43 each on average. These counts move charge from anions to cations, so they compare only between sites with like neighbours, and to about 0.03 electron. In our tests an imbalance of under 0.2 electron followed the gradient poorly.", "The remaining notes are on the crystal's structure and ground state.", "The crystal's relaxation began in space group C2/m with 3 atoms in the primitive cell, and ended within 0.03 Å of the higher symmetry of space group R-3m.", "The crystal lies 38 meV per atom above another structure of this formula, one built by analogy with a form of PtSe₂, in space group P-3m1.", "Another structure of this formula, a measured one (COD 1539273) in space group Pbca, lies 29 meV per atom below the crystal."]}, "run_times": {"this_property": ["r²SCAN+rVV10 single point with electric field gradients, 2 runs (3 atoms): 19 s (5,808 k-points) and 33 s (15,300 k-points) on 16 vCPUs (Intel Xeon).", "r²SCAN+rVV10 single point (3 atoms, 3,240 k-points): 20 s on 16 vCPUs (Intel Xeon).", "Together these used 19 vCPU-minutes."]}}